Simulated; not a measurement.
{"formula": "CaLaNi2In4", "space_group": "Amm2", "property": "optical response and colour of a metal", "method": {"name": "r²SCAN", "program": "dft", "known_error": "In our tests on 21 metals, its reflectance near 633 nm missed the measured one by 4 percentage points in the median, but by 19 to 28 in copper, TiN and AuAl₂, and in an earlier test by 38 in VN."}, "notes": ["The spectrum is that of independent particles, without local fields or spin–orbit coupling. The free electrons' damping isn't calculated, but taken as 0.1 eV. The transitions between bands are smeared by 0.1 eV, and their lifetimes, which would smooth peaks and dips, are left out.", "A reflectance is a flat surface's at normal incidence, and the colour is that of its mirror reflection in daylight. They and ε are means over polarisations. The film is free-standing and has that mean ε, and the sunlight is AM1.5G. The sphere is far smaller than the wavelength, and a value for a range is a mean over photon energy.", "r²SCAN misplaces the f levels of La, so the transitions from or to them are unreliable.", "The lowest plasmon is taken as the first energy at which ε₁ rises through zero with an ε₂ under 2, or under 5 if that zero is sharp. The strongest peak of energy loss can lie far higher. Over 8 eV ε₁ often grazes zero, so the plasmon can be many eV wide, and another zero could have counted. Its energy hasn't been tested against measurement."], "structure": {"cell": {"a": 7.556, "b": 4.39, "c": 10.594}, "sites": [["Ca", "2a", 0, 0, 0], ["La", "2b", 0.5, 0, 0.1203], ["Ni", "2a", 0, 0, 0.2761], ["Ni", "2b", 0.5, 0, 0.8451], ["In", "4c", 0.1939, 0, 0.7135], ["In", "4c", 0.2965, 0, 0.4091]], "relaxed_in": "r²SCAN", "starting_structure": "a calculated one from the Open Quantum Materials Database"}, "values": {"unscreened_plasma_energy_of_free_electrons_eV": 3.43, "least_unscreened_plasma_energy_over_polarisations_eV": 3.36, "polarisation_of_plasmon_and_onset": "none, as they are those of the mean ε", "lowest_plasmon_eV": 12.09, "interband_onset_eV": null, "reflectance_percent": {"450 nm": 52, "550 nm": 55, "633 nm": 52, "650 nm": 52}, "permittivity_at_633_nm": {"ε1": 1.4, "ε2": 21}, "interband_ε2": {"0.5 eV": 70, "0.75 eV": 42, "1 eV": 26, "1.25 eV": 22, "1.5 eV": 23, "2 eV": 21, "3 eV": 14, "5 eV": 6.6}, "colour_CIELAB": {"L*": 79, "a*": -2, "b*": 2, "C*": 2}, "sunlight_absorbed_by_an_opaque_piece_percent": 43, "daylight_through_a_10_nm_film_percent": 23, "width_of_hyperbolic_range_eV": 0.0, "absorption_of_a_small_sphere_in_water_um2_per_um3": {"400 to 700 nm": 15, "700 to 1350 nm": 6.2}, "mean_interband_ε2_from_800_to_2500_nm": 33}, "ground_state": {"method": "r²SCAN", "program": "dft", "energy_above_hull_meV_per_atom": 19, "magnetic_order": "none"}, "notes_on_the_results": {"notes": ["The free electrons' plasma energy is 3.43 eV (3.4 along a, 3.5 along b and 3.4 along c). The mean ε₁ first rises through zero at 1.23 eV, but with an ε₂ of 23 that is too damped to count as a plasmon. The lowest zero that is sharp, or has little loss, is the plasmon at 12.09 eV.", "The mean ε₂ of the transitions between bands is already over 1 at 0.3 eV, the lowest energy that is looked at, so no onset is given. A clear window, in which it stays under 1 just above the plasmon, is looked for only where the plasmon lies under 5 eV.", "At 633 nm, by axis, ε is 3.5 + 18i along a, 1.6 + 17i along b and −0.84 + 28i along c. Depending on the polarisation, it reflects 49% along a, 49% along b and 59% along c, a contrast of 10 points.", "The absorption of a small sphere of it in water has no strong, clear peak between 0.5 and 5 eV, but rises to 84 μm² per μm³ by 5 eV. The sphere's plasmon needs ε₁ near −3.5 and a small ε₂.", "From 1.94 eV to 2.82 eV, ε₁ is negative for one polarisation and positive for another, and that is the widest of several such stretches. But to count as hyperbolic it has to be larger in size than ε₂ in both, and no such range is 0.05 eV wide. Within that stretch it comes nearest at 2.48 eV, where ε is 3.6 + 16i along a, −2.0 + 15i along b and −6.8 + 16i along c."]}, "run_times": {"this_property": ["r²SCAN single point with independent-particle optics (8 atoms, 320 k-points, 80-point k-mesh for the optics, 133 bands, k·p interpolation between the k-points): 1.9 min on 4 vCPUs (AMD EPYC)."]}}